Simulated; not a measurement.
{"formula": "YPdIn", "space_group": "P-62m", "property": "electric field gradients and quadrupole couplings", "method": {"name": "r²SCAN", "program": "dft", "known_error": "In our tests on 74 crystals, 83 quadrupole couplings of various elements lay typically 10% from the measured ones, and within 25% four times in five, though small ones can be far off."}, "notes": ["The gradients are for atoms at rest. Vzz is the tensor's principal value of largest size. A coupling is the size of eQVzz/h, for the isotope's tabulated quadrupole moment Q (Stone, IAEA, INDC(NDS)-0833, 2021). A site's number counts its element's sites in the structure's order.", "Spin–orbit coupling is left out, which can move the gradients at and beside In. In our tests it moved some heavy elements' by next to nothing, and Bi's in Bi₂Se₃ by over half."], "caution": "Some of these results are doubtful; see the notes after them.", "values": {"sites": {"Y": {"Vzz_1e21_V_per_m2": 2.27, "asymmetry": 0.51}, "Pd1": {"Vzz_1e21_V_per_m2": null}, "Pd2": {"Vzz_1e21_V_per_m2": null}, "In": {"Vzz_1e21_V_per_m2": -6.02, "asymmetry": 0.42, "Vzz_axis": "at right angles to c", "isotope": "115In", "quadrupole_coupling_size_MHz": 112, "highest_NQR_line_MHz": 18.5}}}, "structure": {"cell": {"a": 7.698, "c": 3.816}, "sites": [["Y", "3f", 0.4078, 0, 0], ["Pd", "1a", 0, 0, 0], ["Pd", "2d", "1/3", "2/3", 0.5], ["In", "3g", 0.7409, 0, 0.5]], "relaxed_in": "r²SCAN", "starting_structure": "a calculated one from the Materials Project"}, "ground_state": {"method": "r²SCAN", "program": "dft", "energy_above_hull_meV_per_atom": 0, "magnetic_order": "none"}, "notes_on_the_results": {"notes": ["In 10²¹ V/m², Vzz comes out as +4.39 (asymmetry 0.00) at Pd1 and +15.7 (asymmetry 0.00) at Pd2. That isn't given as a value, since it's what is left of large parts that cancel, on which our codes have disagreed.", "At In, a coarser mesh of k-points changes the gradient by 5%.", "By Löwdin's projections, In's p orbital along the axis of Vzz holds 0.90 electrons, and the two across it 0.77 each on average. These counts move charge from anions to cations, so they compare only between sites with like neighbours, and to about 0.03 electron. So small an imbalance says little about the gradient.", "At Y, a coarser mesh of k-points may change the gradient by up to a quarter, or by 0.04 × 10²¹ V/m² where it is small.", "The remaining notes are on the crystal's structure and ground state.", "Learned potentials relaxed some other structures of this formula and put them higher, and DFT didn't calculate them, so one may still be lower."]}, "run_times": {"this_property": ["r²SCAN single point with electric field gradients (9 atoms, 2,541 k-points): 12 s on 16 vCPUs (AMD EPYC).", "r²SCAN single point with electric field gradients (9 atoms, 1,377 k-points): 38 s on 4 vCPUs (AMD EPYC).", "r²SCAN single point (9 atoms, 637 k-points): 27 s on 4 vCPUs (AMD EPYC).", "Together these used 7.5 vCPU-minutes."]}}